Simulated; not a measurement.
{"formula": "CoAlCr4S8", "space_group": "F-43m", "property": "piezoelectric response", "method": {"name": "r²SCAN, from the Berry phases and stresses of strained cells, the Born charges and the vibrations at Γ, at 0 K, with those charges from Berry phases, and with the electronic permittivity in HSE06, in its magnetic order and averaged over that order's domains", "program": "dft", "known_error": "In our tests of r²SCAN on three crystals like wurtzite, d₃₃ was 2 to 20% from the measured one, and a soft crystal's coefficients, or those whose electrons' and atoms' parts largely cancel, can be much further off; none of those tests was on a magnet."}, "notes": ["Perturbation theory here doesn't take r²SCAN with spin, so the electronic permittivity, on which k² and g rest in part, is HSE06's. In our tests HSE06's electronic permittivity was 5% below the measured one in MnO, and 7 to 25% below PBEsol+U's in four oxides.", "The coefficients are the independent ones of one structural domain, in Voigt's notation, with x along a and y in the plane of a and b. e is for a held strain, and d for a free crystal. Both change sign in the inverted crystal.", "The remaining notes are on the crystal's structure and ground state.", "r²SCAN's large moments can open a gap in a chalcogenide or pnictide of Fe, Co or Ni that is really a metal, as FeSe is, though a real gap may also be over twice as wide.", "r²SCAN can choose the wrong magnetic order, or give one to a crystal that really has none."], "caution": "The crystal's structure or ground state is in some doubt; see the notes after the results.", "values": {"largest_longitudinal_e_C_per_m2": 0.2, "largest_longitudinal_d_pC_per_N": 2.0, "largest_shear_d_pC_per_N": 3.4, "size_of_hydrostatic_d_pC_per_N": 0.0, "largest_longitudinal_g_mV_m_per_N": 18.2, "largest_thickness_coupling_k2_percent": 0.2, "largest_shear_thickness_coupling_k2_percent": 0.6, "largest_clamped_film_e31f_C_per_m2": 0.18, "largest_harvesting_figure_GPa": 0.32, "e_C_per_m2": {"e14": -0.18}, "d_pC_per_N": {"d14": -3.4}, "elastic_constants_GPa": {"C11": 146, "C12": 72.3, "C44": 51.6}}, "structure": {"cell": {"a": 9.939}, "sites": [["Co", "4a", 0, 0, 0], ["Al", "4c", 0.25, 0.25, 0.25], ["Cr", "16e", 0.6282, 0.6282, 0.6282], ["S", "16e", 0.382, 0.382, 0.382], ["S", "16e", 0.8673, 0.8673, 0.8673]], "relaxed_in": "r²SCAN", "starting_structure": "a guess, made by putting other elements into another crystal's structure, and relaxing or resizing it with learned potentials"}, "ground_state": {"method": "r²SCAN", "program": "dft", "energy_above_hull_meV_per_atom": 0, "magnetic_order": "antiferromagnetic"}, "notes_on_the_results": {"notes": ["The longitudinal e is largest in size along [111], at −0.20 C/m². Of that, −0.33 comes from the electrons with the atoms held, and +0.13 from the atoms' shifts, to which the vibration at 423 cm⁻¹ (51% Al and 48% S, by kinetic energy) gives +0.22.", "A plate's most nearly longitudinal thickness vibration has a coupling k² of up to 0.2%, with the plate's normal along [111]. Along it, the static permittivity with the cell held is 12.1, and the stiffness against stretching is 166 GPa. A shear thickness vibration's k² is up to 0.6%, with the normal along [110]. Its motion is along (x, y, z) = (0.00, 0.00, 1.00), with an e of 0.18 C/m² in size and a stiffness at zero field of 51.6 GPa. The static permittivity along that normal is 12.1.", "In a film that its substrate holds in the plane, the transverse coefficient e₃₁,f, which is the charge on its faces for a stretch in the plane, is up to 0.18 C/m² in size, with the film's normal along (x, y, z) = (0.50, 0.50, 0.70). With that normal, e₃₁,f is +0.18 C/m² for a stretch along (x, y, z) = (0.71, −0.71, 0.00), against +0.14 for one across that. Of the +0.18, +0.30 comes from the electrons with the atoms held, and −0.12 from the atoms' shifts, to which the vibration at 423 cm⁻¹ (51% Al and 48% S, by kinetic energy) gives −0.20. The harvesting figure e₃₁,f²/ε is up to 0.32 GPa, with the normal along (x, y, z) = (0.50, 0.50, 0.70), where the film's relative permittivity is 12.2.", "In size, the largest longitudinal d is 2.0 pC/N, along [111]. The largest voltage coefficient g of a plate with electrodes on its faces, which is d over the free crystal's permittivity, both along its normal, is 18.2 mV m/N, along [111]. The largest shear coefficient of any cut is 3.4 pC/N in size, with the field along [001], and the shear in the plane normal to the field. The crystal isn't polar, so an equal pressure on all sides gives no polarisation.", "For comparison, the crystal was relaxed again and calculated wholly in PBEsol, with a U of 3.32 eV on Co and 2.8 eV on Cr. Its volume there is 0.7% smaller. Its gap on the k-mesh is then 0.78 eV. That gives a largest longitudinal e of 0.18 C/m² and d of 2.7 pC/N. That relaxation, and any run in PBEsol with phonons or Berry phases, count in this record's times, but not in its values.", "The remaining notes are on the crystal's structure and ground state.", "In its magnetic order, a distortion strains the crystal by up to 0.5% and shifts atoms by up to 0.06 Å, which is averaged out in the structure that is given."]}, "run_times": {"this_property": ["r²SCAN finite-difference Γ-point phonons with their ground state (28 atoms, 49 k-points, spin-polarised): 13 min on 16 vCPUs (AMD EPYC).", "r²SCAN single point with Berry-phase polarisation, 28 runs (28 atoms, spin-polarised): from 32 s to 5.5 min (both of those: 6×6×6 k-mesh) on 16 vCPUs, summing to 82 min.", "HSE06 single point (28 atoms, 25 k-points, spin-polarised): 77 s on 16 vCPUs (AMD EPYC).", "HSE06 DFPT permittivity and Born charges with their ground state (28 atoms, 25 k-points, further k-points of its own for the field's response, spin-polarised): 10 min on 32 vCPUs (AMD EPYC).", "PBEsol+U single point, 2 runs (28 atoms, 25 k-points, spin-polarised): 22 to 23 s each on 4 vCPUs (AMD EPYC).", "PBEsol+U single point, 2 runs (28 atoms, spin-polarised): 19 s (108 k-points) and 23 s (128 k-points) on 16 vCPUs (AMD EPYC).", "PBEsol+U search for the lowest filling of the orbitals (28 atoms, 4 k-points, spin-polarised, light settings): 38 s on 4 vCPUs (AMD EPYC).", "PBEsol+U relaxation (28 atoms, 32 k-points, spin-polarised, 6 steps): 22 s on 16 vCPUs (AMD EPYC).", "PBEsol+U single point with band energies, 2 runs (28 atoms, 108 k-points, spin-polarised): 22 s (bands at 8 k-points) and 40 s (bands at 36 k-points) on 16 vCPUs (AMD EPYC).", "PBEsol+U DFPT Γ-point phonons, permittivity and Born charges with their ground state (28 atoms, 49 k-points, 128-point k-mesh for the field's response in a reduced basis, spin-polarised): 32 min on 32 vCPUs (AMD EPYC).", "PBEsol+U single point with Berry-phase polarisation, 5 runs (28 atoms, 5×5×5 k-mesh, spin-polarised): 25 to 45 s each on 16 vCPUs (AMD EPYC), summing to 3.1 min.", "Together these used 50 vCPU-hours."]}}